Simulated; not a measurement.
{"formula": "CrMnCo2", "space_group": "P4/mmm", "property": "electric field gradients and quadrupole couplings", "method": {"name": "r²SCAN", "program": "dft", "known_error": "In our tests on 74 crystals, none a known magnet or with a U, 83 quadrupole couplings lay typically 10% from the measured ones, but small ones can be far off, and in four salts with nearly degenerate d orbitals Fe's Mössbauer splittings were mostly 1.6 to 3 times too large."}, "notes": ["The gradients are for atoms at rest. Vzz is the tensor's principal value of largest size. A coupling is the size of eQVzz/h, for the isotope's tabulated quadrupole moment Q (Stone, IAEA, INDC(NDS)-0833, 2021).", "The gradients are those of the magnetic state, whose order, uneven filling of the orbitals or slight distortion can give a site a gradient or an asymmetry that the structure's symmetry forbids. Where it makes a site's atoms differ, the largest is given. An NQR line leaves out the hyperfine field of that order, which would split it.", "The remaining notes are on the crystal's structure and ground state.", "r²SCAN puts the magnetic metals Cr, Fe and Co too low in energy beside many of their compounds, so one that has been made can seem unstable, most of all where that element is among its competing phases.", "r²SCAN can give a metal moments that are too large, or that the real one lacks, and can choose the wrong order."], "caution": "Some of these results are doubtful; see the notes after them.", "values": {"sites": {"Cr": {"Vzz_1e21_V_per_m2": -1.15, "asymmetry": 0.0, "isotope": "53Cr", "quadrupole_coupling_size_MHz": 4.16, "highest_NQR_line_MHz": 2.08}, "Mn": {"Vzz_1e21_V_per_m2": -0.91, "asymmetry": 0.0, "isotope": "55Mn", "quadrupole_coupling_size_MHz": 7.23, "highest_NQR_line_MHz": 2.17}, "Co": {"Vzz_1e21_V_per_m2": 0.93, "asymmetry": 0.7, "Vzz_axis": "at right angles to c", "isotope": "59Co", "quadrupole_coupling_size_MHz": 9.43, "highest_NQR_line_MHz": 1.91}}}, "structure": {"cell": {"a": 4.012, "c": 2.843}, "sites": [["Cr", "1a", 0, 0, 0], ["Mn", "1c", 0.5, 0.5, 0], ["Co", "2e", 0, 0.5, 0.5]], "relaxed_in": "r²SCAN", "starting_structure": "a calculated one from the Alexandria database"}, "ground_state": {"method": "r²SCAN", "program": "dft", "energy_above_hull_meV_per_atom": 169, "magnetic_order": "ferromagnetic"}, "notes_on_the_results": {"notes": ["By Löwdin's projections, Co's d orbitals hold 7.80 electrons, and dxy + dx²−y² − (dxz + dyz)/2 − dz² is +0.04, with z along the axis of Vzz. These counts move charge from anions to cations, so they compare only between sites with like neighbours, and to about 0.03 electron. A positive imbalance makes Vzz more positive, but uneven p orbitals, which aren't counted, often outweigh it.", "At Cr and Mn, a coarser mesh of k-points may change the gradient by up to a quarter, or by 0.04 × 10²¹ V/m² where it is small.", "The remaining notes are on the crystal's structure and ground state.", "The crystal's relaxation moved far from the starting structure.", "The crystal's relaxation began in space group Cmmm with 4 atoms in the primitive cell, and ended within 0.03 Å of the higher symmetry of space group P4/mmm.", "Another structure of this formula, one from Alexandria in space group P4/mmm too, with much the same sites but 4% larger in volume, lies 28 meV per atom below the crystal."]}, "run_times": {"this_property": ["r²SCAN single point with electric field gradients, 2 runs (4 atoms, spin-polarised): 86 s (8,000 k-points) and 3.7 min (21,168 k-points) on 16 vCPUs (Intel Xeon).", "r²SCAN single point (4 atoms, 4,608 k-points, spin-polarised): 4.8 min on 4 vCPUs (Intel Xeon).", "Together these used 1.7 vCPU-hours."]}}